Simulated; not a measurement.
{"formula": "RbAcVS4", "space_group": "P2_1/m", "property": "relaxed structure and formation energy", "method": {"name": "r²SCAN+rVV10", "program": "dft", "known_error": "On compounds with a large volume per atom in our tests, it missed measured formation enthalpies by 0.06 eV per atom and volumes by 1.7% on average."}, "notes": ["A learned potential took the relaxation's first steps, and DFT finished it. No distortion of lower symmetry was looked for, except any that an order of spins or orbitals brings, so the crystal may be unstable against one.", "The values with spin–orbit coupling rest on a further run, with no atom moved and the spins started along c. All the others leave it out.", "The hull is built from a list of measured and predicted phases of these elements, in the same method. Most of those were relaxed by a learned potential and then loosely by DFT, which in a few left the potential's cell as it was.", "In our tests the cohesive energies of 22 transition metals missed by 0.4 eV per atom on average, and a compound carries its elements' errors in proportion.", "A label such as S1 counts that element's sites, in the structure's order.", "The formation energy is relative to bcc Rb, fcc Ac, bcc V and orthorhombic S₈.", "Our list of phases has no other structure of this formula, so none was compared.", "Actinium has no stable isotope, so this crystal is radioactive.", "Its gap is called direct or indirect in the zone of the magnetic cell, which is twice as large as the crystal's primitive cell and folds its bands.", "r²SCAN+rVV10 can choose the wrong magnetic order, or give one to a crystal that really has none."], "caution": "Some of these results are doubtful; see the notes after them.", "values": {"formation_energy_eV_per_atom": -1.708, "energy_above_hull_meV_per_atom": 53, "cohesive_energy_eV_per_atom": 4.84, "band_gap_eV": 0.28, "gap_is_direct": false, "least_direct_gap_eV": 0.33, "density_g_per_cm3": 4.14, "volume_Å3_per_atom": 28.17, "magnetic_order": "antiferromagnetic", "kind_of_order_is_decided_in_this_method": true, "net_moment_μB_per_formula_unit": 0.0, "formation_energy_with_spin_orbit_eV_per_atom": -1.706, "band_gap_with_spin_orbit_eV": 0.28, "dimensions_of_bonding": 3, "is_polar": false, "nearest_neighbours_Å": {"V–S": 2.18, "Ac–S": 3.01, "Rb–S": 3.42}, "neighbours": {"Rb": "8 S at 3.42 to 3.50 Å", "Ac": "8 S (6 at 3.01 to 3.09 and 2 at 3.51 Å) and 2 V at 3.61 and 3.65 Å [1 more S at 4.10 Å]", "V": "4 S (1 at 2.18, 1 at 2.20 and 2 at 2.21 Å) and 2 Ac at 3.61 and 3.65 Å [VS₄ tetrahedron, angles 99 to 115°]", "S1": "1 V at 2.20 Å, 3 Ac (1 at 3.09 and 2 at 3.51 Å) and 1 Rb at 3.42 Å", "S2": "1 V at 2.18 Å, 1 Ac at 3.04 Å and 3 Rb (1 at 3.43 and 2 at 3.50 Å)", "S3": "1 V at 2.21 Å, 2 Ac at 3.01 and 3.05 Å and 2 Rb at 3.48 and 3.49 Å"}, "shortest_distances_of_other_pairs_Å": {"Rb–V": 3.98}, "lowest_mixture_of_other_formulas": [{"formula": "Rb3VS4", "space_group": "Pnma", "share_of_atoms": 0.381, "formation_energy_eV_per_atom": -1.405, "structure_is_from": "the Materials Project"}, {"formula": "AcS2", "space_group": "Pnma", "share_of_atoms": 0.238, "formation_energy_eV_per_atom": -2.207, "structure_is_by_analogy": true}, {"formula": "V3S4", "space_group": "C2/m", "share_of_atoms": 0.222, "formation_energy_eV_per_atom": -1.323, "structure_is_from": "the Materials Project"}, {"formula": "Ac2S3", "space_group": "Pnma", "share_of_atoms": 0.159, "formation_energy_eV_per_atom": -2.557, "structure_is_by_analogy": true}], "energy_above_that_mixture_meV_per_atom": 53}, "structure": {"cell": {"a": 6.892, "b": 6.702, "c": 8.973, "beta": 107.87}, "sites": [["Rb", "2e", 0.2278, 0.25, 0.4356], ["Ac", "2e", 0.2668, 0.25, 0.9481], ["V", "2e", 0.7165, 0.25, 0.8146], ["S", "2e", 0.8902, 0.25, 0.0654], ["S", "2e", 0.8995, 0.25, 0.6554], ["S", "4f", 0.5009, 0.0016, 0.2241]], "relaxed_in": "r²SCAN+rVV10", "before_relaxation": {"source": "a calculated one from the Alexandria database", "space_group": "P2_1/m", "cell": {"a": 6.974, "b": 6.672, "c": 9.25, "beta": 106.81}, "sites": [["Rb", "2e", 0.2194, 0.25, 0.434], ["Ac", "2e", 0.2622, 0.25, 0.9486], ["V", "2e", 0.7125, 0.25, 0.8161], ["S", "2e", 0.889, 0.25, 0.0581], ["S", "2e", 0.9098, 0.25, 0.6685], ["S", "4f", 0.4984, 0.0045, 0.2175]]}}, "notes_on_the_results": {"notes": ["Through its 8 S, Ac shares edges with 4 Ac and 4 V, and corners with 2 Ac. Through its 4 S, V shares edges with 4 Ac. That count leaves out Rb.", "Spin–orbit coupling changes the gap by at most a third, and on average narrows the direct gaps by under a third of the least one, so the bands are taken not to be inverted by it. Its band edges weren't searched for again with spin–orbit coupling, so its gap with that may be too wide.", "Calculated moments can open a gap as narrow as this crystal's in one that is really a metal, as r²SCAN's do in TaSe₂, though a real gap may also be wider."]}, "run_times": {"relaxation_and_ground_state": ["The learned potential PET-OMat, first guess at the structure, which DFT may not use (14 atoms): 9 s on 4 vCPUs (AMD EPYC).", "r²SCAN+rVV10 single point (14 atoms, 24 k-points, spin-polarised): 80 s on 4 vCPUs (Intel Xeon).", "r²SCAN+rVV10 single point, 20 runs: from 19 s (14 atoms, 120 k-points, spin-polarised, light settings) to 3.3 min (28 atoms, 60 k-points, spin-polarised, light settings) on 16 vCPUs, summing to 29 min.", "r²SCAN+rVV10 relaxation, 5 runs (spin-polarised): from 2.0 min (28 atoms, 60 k-points, 2 steps) to 13 min (28 atoms, 36 k-points, 9 steps) on 16 vCPUs, summing to 35 min.", "r²SCAN+rVV10 single point with band energies, 3 runs (28 atoms, spin-polarised): from 44 s (18 k-points, bands at 15 k-points) to 5.0 min (60 k-points, bands at 109 k-points) on 16 vCPUs, summing to 7.1 min.", "r²SCAN+rVV10+SOC single point with band energies (28 atoms, 18 k-points, bands at 15 k-points): 7.0 min on 16 vCPUs (AMD EPYC).", "Together these used 21 vCPU-hours."]}}